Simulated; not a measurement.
{"formula": "Ta8Ir", "space_group": "I4/mmm", "property": "optical response and colour of a metal", "method": {"name": "r²SCAN", "program": "dft", "known_error": "In our tests on 21 metals, its reflectance near 633 nm missed the measured one by 4 percentage points in the median, but by 19 to 28 in copper, TiN and AuAl₂, and in an earlier test by 38 in VN."}, "notes": ["The spectrum is that of independent particles, without local fields or spin–orbit coupling. The free electrons' damping isn't calculated, but taken as 0.1 eV. The transitions between bands are smeared by 0.1 eV, and their lifetimes, which would smooth peaks and dips, are left out.", "A reflectance is a flat surface's at normal incidence, and the colour is that of its mirror reflection in daylight. They and ε are means over polarisations. The film is free-standing and has that mean ε, and the sunlight is AM1.5G. The sphere is far smaller than the wavelength, and a value for a range is a mean over photon energy.", "The lowest plasmon is taken as the first energy at which ε₁ rises through zero with an ε₂ under 2, or under 5 if that zero is sharp. The strongest peak of energy loss can lie far higher. Over 8 eV ε₁ often grazes zero, so the plasmon can be many eV wide, and another zero could have counted. Its energy hasn't been tested against measurement."], "values": {"unscreened_plasma_energy_of_free_electrons_eV": 5.26, "least_unscreened_plasma_energy_over_polarisations_eV": 4.42, "polarisation_of_plasmon_and_onset": "along c", "lowest_plasmon_eV": 22.46, "interband_onset_eV": null, "reflectance_percent": {"450 nm": 53, "550 nm": 58, "633 nm": 62, "650 nm": 62}, "permittivity_at_633_nm": {"ε1": -5.8, "ε2": 24}, "interband_ε2": {"0.5 eV": 134, "0.75 eV": 48, "1 eV": 34, "1.25 eV": 31, "1.5 eV": 29, "2 eV": 23, "3 eV": 15, "5 eV": 13}, "plasmonic_quality_−ε1/ε2_at_633_nm": 0.24, "colour_CIELAB": {"L*": 81, "a*": 0, "b*": 5, "C*": 5}, "sunlight_absorbed_by_an_opaque_piece_percent": 35, "daylight_through_a_10_nm_film_percent": 20, "width_of_hyperbolic_range_eV": 0.0, "absorption_of_a_small_sphere_in_water_um2_per_um3": {"400 to 700 nm": 14, "700 to 1350 nm": 4.2}, "mean_interband_ε2_from_800_to_2500_nm": 46}, "structure": {"cell": {"a": 9.728, "c": 3.323}, "sites": [["Ta", "8h", 0.3354, 0.3354, 0], ["Ta", "8i", 0.3326, 0, 0], ["Ir", "2a", 0, 0, 0]], "relaxed_in": "r²SCAN", "starting_structure": "a calculated one from the Alexandria database"}, "ground_state": {"method": "r²SCAN", "program": "dft", "energy_above_hull_meV_per_atom": 30, "magnetic_order": "none"}, "notes_on_the_results": {"notes": ["The free electrons' plasma energy is 5.26 eV (4.4 across c and 6.6 along c). The plasmon is given for light polarised along c, where the crystal conducts best. That polarisation's ε₁ first rises through zero at 3.11 eV, but with an ε₂ of 14 that is too damped to count as a plasmon. The lowest zero that is sharp, or has little loss, is the plasmon at 22.46 eV.", "Up to 8 eV, the mean ε₂ of the transitions between bands has a local peak of 17 at 5.6 eV. For light polarised along c, the ε₂ of the transitions between bands is already over 1 at 0.3 eV, the lowest energy that is looked at, so no onset is given. A clear window, in which it stays under 1 just above the plasmon, is looked for only where the plasmon lies under 5 eV.", "The absorption of a small sphere of it in water has no strong, clear peak between 0.5 and 5 eV, but rises to 33 μm² per μm³ by 5 eV. The sphere's plasmon needs ε₁ near −3.5 and a small ε₂.", "From 3.84 eV to 4.21 eV, ε₁ is negative for one polarisation and positive for another, and that is the widest of several such stretches. But to count as hyperbolic it has to be larger in size than ε₂ in both, and no such range is 0.05 eV wide. Within that stretch it comes nearest at 3.92 eV, where ε is −0.82 + 14i across c and 0.85 + 13i along c."]}, "run_times": {"this_property": ["r²SCAN single point with independent-particle optics (9 atoms, 375 k-points, 155 bands, k·p interpolation between the k-points): 2.0 min on 4 vCPUs (AMD EPYC)."]}}